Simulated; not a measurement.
{"formula": "Ba2Au4Ge3Bi", "space_group": "P-4m2", "property": "orbital make-up of the electronic states", "method": {"name": "r²SCAN, with Löwdin's projections of the states", "program": "our DFT code", "known_error": "In our tests on 61 crystals, our DFT code and VASP agreed within 0.05 eV on a centre and 1 point on a share nine times in ten, but another choice of orbitals often changes a share by 10 to 60% of itself, and typically moves a centre by 0.1 eV, or by 0.3 for an early metal's d and 0.7 for a metal's p."}, "notes": ["Our DFT code projects the states on free atoms' orbitals, made orthogonal by Löwdin's method, and our own script averages over energy, so counts and shares are approximate.", "A shell's centre is the mean energy of the middle 80% of its filled states, over all its element's atoms, and its marks are the means around their 10% and 90% points. Its count includes its share of the bonds, so a formally empty shell has one too.", "Energies are from the Fermi level, and states are counted down to −12 eV, or −17 for Ba 5p, Ge 4s, Ge 4p, Bi 6s and Bi 6p. A shell may have gaps between its marks, so its centre is a mean and needn't be a level. Weight in a distant band can pull a mark far out, and the centre too.", "Densities of states are of both spins, and are converged to about 5%, except beside narrow peaks and in dips. Those at the Fermi level are averaged over about 0.1 eV, so beside a steep edge they take in its tail.", "The rest of the states lies in shells that aren't named, such as most elements' outer s, or in no orbital, as between the atoms. Most metals' empty p shells aren't projected on, so their neighbours' counts and shares take in part of that weight.", "The empty d shell of Ba is projected on for the shares, and not for the counts.", "The d shell of Ba is wide enough to take in part of the neighbours' states, so its weight at the Fermi level can be too high.", "These states are calculated without spin–orbit coupling, which would split Au 5d, Ba 5p and Bi 6p."], "structure": {"cell": {"a": 4.692, "c": 11.056}, "sites": [["Ba", "2g", 0, 0.5, 0.2369], ["Au", "1a", 0, 0, 0], ["Au", "1b", 0.5, 0.5, 0], ["Au", "2g", 0, 0.5, 0.6512], ["Ge", "1c", 0.5, 0.5, 0.5], ["Ge", "2g", 0, 0.5, 0.8828], ["Bi", "1d", 0, 0, 0.5]], "relaxed_in": "r²SCAN", "starting_structure": "a calculated one from the Alexandria database"}, "values": {"filled_shells": {"Ba 5p": {"electrons_per_atom": 6.0, "centre_eV": -13.56, "lower_mark_eV": -13.7, "upper_mark_eV": -12.8}, "Au 5d": {"electrons_per_atom": 9.7, "centre_eV": -4.76, "lower_mark_eV": -5.7, "upper_mark_eV": -3.4}, "Ge 4s": {"electrons_per_atom": 1.7, "centre_eV": -8.27, "lower_mark_eV": -10.0, "upper_mark_eV": -2.4}, "Ge 4p": {"electrons_per_atom": 3.2, "centre_eV": -2.9, "lower_mark_eV": -6.3, "upper_mark_eV": -0.4}, "Bi 6s": {"electrons_per_atom": 1.9, "centre_eV": -11.05, "lower_mark_eV": -12.5, "upper_mark_eV": -4.4}, "Bi 6p": {"electrons_per_atom": 3.5, "centre_eV": -3.16, "lower_mark_eV": -6.9, "upper_mark_eV": -0.7}}, "states_at_the_fermi_level_per_eV_per_atom": 0.45, "mean_states_per_eV_per_atom_in_ranges_from_the_fermi_level": {"−1.5 to 0 eV": 0.48, "−0.3 to 0 eV": 0.44, "0 to 0.3 eV": 0.41, "0 to 1.5 eV": 0.3}, "shares_at_the_fermi_level_percent": {"Ge 4p": 42, "Ba 5d": 19, "Au 5d": 12, "Bi 6p": 11, "Ge 4s": 4, "Bi 6s": 1, "the rest": 11}, "states_at_the_fermi_level_per_eV_per_atom_of_its_element": {"Ba 5d": 0.42, "Au 5d": 0.14, "Ge 4s": 0.061, "Ge 4p": 0.64, "Bi 6s": 0.055, "Bi 6p": 0.48}}, "ground_state": {"method": "r²SCAN", "program": "our DFT code", "energy_above_hull_meV_per_atom": 56, "magnetic_order": "none"}, "notes_on_the_results": {"notes": ["Within 1.5 eV of the Fermi level the density of states, per eV and atom and averaged over about 0.1 eV, is highest (0.60) at −0.75 eV. It stays above half of that from −2.98 to +0.38 eV, which reaches beyond those 1.5 eV. Within 1.5 eV of the Fermi level it is lowest (0.16) at +1.40 eV."]}, "run_times": {"this_property": ["Our DFT code, r²SCAN single point with density of states, 2 runs (10 atoms, 256 k-points, 1,176-point k-mesh for the density of states): 38 to 44 s each on 16 vCPUs (AMD EPYC).", "Of these, the runs added for the analysis of the shells (methods run: r²SCAN) used 10 vCPU-minutes.", "Of these, the runs added for the analysis of the Fermi level (methods run: r²SCAN) used 12 vCPU-minutes.", "A calculation may also rest on runs that weren't added for it."]}}